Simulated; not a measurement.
{"formula": "Rb2H4TeO6", "space_group": "C2/c", "property": "relaxed structure and formation energy", "method": {"name": "r²SCAN+rVV10", "program": "dft", "known_error": "On layered crystals in our tests, it missed measured formation enthalpies by 0.08 eV per atom and volumes by 1.9% on average. Its competing phases and elements may have used any of our builds. Put on one zero, their energies agreed within 0.13 meV per atom in nine of ten, but about one magnetic run in fifty ended in another state."}, "notes": ["A learned potential took the relaxation's first steps, and DFT finished it. No distortion of lower symmetry was looked for, except any that an order of spins or orbitals brings, so the crystal may be unstable against one.", "The values with spin–orbit coupling rest on a further run, with no atom moved. All the others leave it out.", "The hull is built from a list of measured and predicted phases of these elements, in the same method. Most of those were relaxed by a learned potential and then loosely by DFT, which in a few left the potential's cell as it was.", "The formation energy leaves out zero-point energy, which matters with so much hydrogen.", "A label such as Rb1 counts that element's sites, in the structure's order.", "The formation energy is relative to bcc Rb, H₂ molecules, trigonal Te and O₂ molecules.", "Our list of phases has no other structure of this formula, so none was compared.", "The gap in r²SCAN+rVV10 is typically 20 to 30% too narrow, by our tests."], "structure": {"cell": {"a": 6.844, "b": 11.719, "c": 9.011, "beta": 96.8}, "sites": [["Rb", "4e", 0, 0.1361, 0.25], ["Rb", "4e", 0, 0.8037, 0.25], ["H", "8f", 0.0434, 0.3722, 0.0261], ["H", "8f", 0.2136, 0.4549, 0.4823], ["Te", "4e", 0, 0.4795, 0.25], ["O", "8f", 0.0991, 0.3543, 0.1308], ["O", "8f", 0.1054, 0.4122, 0.6291], ["O", "8f", 0.2476, 0.0316, 0.6199]], "relaxed_in": "r²SCAN+rVV10", "before_relaxation": {"source": "a guess, made by putting other elements into another crystal's structure, and relaxing or resizing it with learned potentials", "space_group": "C2/c", "cell": {"a": 6.882, "b": 11.96, "c": 9.076, "beta": 95.37}, "sites": [["Rb", "4e", 0, 0.1358, 0.25], ["Rb", "4e", 0, 0.7999, 0.25], ["H", "8f", 0.0439, 0.3736, 0.0267], ["H", "8f", 0.2114, 0.4547, 0.4779], ["Te", "4e", 0, 0.4785, 0.25], ["O", "8f", 0.098, 0.3545, 0.1289], ["O", "8f", 0.1061, 0.415, 0.6271], ["O", "8f", 0.2484, 0.0335, 0.6243]]}}, "values": {"formation_energy_eV_per_atom": -1.379, "energy_above_hull_meV_per_atom": 0, "cohesive_energy_eV_per_atom": 3.73, "band_gap_eV": 3.55, "gap_is_direct": true, "least_direct_gap_eV": 3.55, "density_g_per_cm3": 3.69, "volume_Å3_per_atom": 13.8, "magnetic_order": "none", "formation_energy_with_spin_orbit_eV_per_atom": -1.374, "band_gap_with_spin_orbit_eV": 3.56, "least_direct_gap_with_spin_orbit_eV": 3.56, "dimensions_of_bonding": 2, "is_polar": false, "nearest_neighbours_Å": {"H–O": 1.0, "Te–O": 1.87, "Rb–O": 2.85}, "neighbours": {"Rb1 and Rb2": "6 O at 2.85 to 2.93 Å", "H1 and H2": "1 O at 1.00 Å, facing 1 O at 1.67 to 1.70 Å (O–H···O 164 to 166°)", "Te": "6 O (2 at 1.87, 2 at 1.97 and 2 at 1.98 Å) [TeO₆ octahedron, angles 85 to 95°]", "O1 and O3": "1 H at 1.00 Å, 1 Te at 1.97 to 1.98 Å and 2 Rb at 2.89 to 2.93 Å", "O2": "2 H at 1.67 and 1.70 Å (bonded to other atoms), 1 Te at 1.87 Å and 2 Rb at 2.85 and 2.88 Å"}, "shortest_distances_of_other_pairs_Å": {"Rb–Rb": 3.89}, "lowest_mixture_of_other_formulas": [{"formula": "Rb4H4Te2O10·10H2O", "space_group": "P-1", "share_of_atoms": 0.641, "formation_energy_eV_per_atom": -1.245, "structure_is_from": "the Materials Project"}, {"formula": "Rb2TeO4", "space_group": "P4_122", "share_of_atoms": 0.359, "formation_energy_eV_per_atom": -1.574, "structure_is_by_analogy": true}], "energy_above_that_mixture_meV_per_atom": -16}, "notes_on_the_results": {"notes": ["The strongest bonds, judged by their lengths, form layers, and the shortest contact between those is H–O at 1.67 Å. Between atoms other than H it is O–O at 2.65 Å.", "The relaxed crystal is itself among the listed phases, one built by analogy with a form of Na₂H₄TeO₆.", "No moments survive from a start with parallel spins.", "The band gap is direct, at Γ. The valence bands are as high at a point near k = (0, 0, 0.25), to within 0.01 eV. Here k is in the reciprocal axes of the conventional cell."]}, "run_times": {"relaxation_and_ground_state": ["The learned potential PET-MAD, first guess at the structure, which DFT may not use (26 atoms): 15 s on 4 vCPUs (Intel Xeon).", "r²SCAN+rVV10 single point, 2 runs (26 atoms): 5 s (24 k-points, spin-polarised) and 10 s (120 k-points) on 16 vCPUs (AMD EPYC).", "r²SCAN+rVV10 single point (26 atoms, 18 k-points): 15 s on 4 vCPUs (Intel Xeon).", "r²SCAN+rVV10 relaxation (26 atoms, 24 k-points, 7 steps): 13 s on 16 vCPUs (Intel Xeon).", "r²SCAN+rVV10 single point with band energies, 2 runs (26 atoms, 30 k-points): 5 s (bands at 23 k-points) and 7 s (bands at 47 k-points) on 16 vCPUs (AMD EPYC).", "r²SCAN+rVV10+SOC single point with band energies (26 atoms, 18 k-points, bands at 12 k-points): 8 s on 16 vCPUs (AMD EPYC).", "Together these used 15 vCPU-minutes."]}}